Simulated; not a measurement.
{"material": "amorphous SiO₂/largely crystalline HfO₂ with an oxide layer of 75% Yb and 25% Ti", "family": "dipole layers between amorphous silica and largely crystalline hafnia", "design": {"dopant": "Ti", "codopant": "Yb", "share": 75}, "added_cations_1e14_per_cm2": {"Ti": 1.81, "Yb": 5.44}, "method": "Learned potentials made this structure. NEP89 quenched the two films, and PET-MAD relaxed them, and then, with every mass set to 25 u, melted the middle of the stack at 5000 K, held it at 3200 K for 4.5 ps, cooled it to 1400 K in 9 ps and then to 100 K, and relaxed it. r²SCAN in VASP at 420 eV (PAW, Γ point, dipole correction) then relaxed it for up to 12 steps, towards 0.12 eV/Å. Atoms tagged 0 stayed where the potentials put them, and those tagged 2 moved as one body. A threshold shift is the vacuum step of a blank, which is the same stack with a layer of HfO₂, less this stack's. The learned potential is poor for open 4f shells, so it melted Lu in place of Yb, and only the DFT relaxation tells the two apart. There Yb is trivalent, with its 4f electrons held in the core, so their levels are left out of the gap. Our DFT code has no PAW file of Eu, Gd or Yb with 4f in the core, so VASP calculated these cells. The undoped ones are our DFT code's.", "check_against_measurements": "This method missed its check: for six elements, differences between mean shifts were 0.32 V off, where 0.25 was allowed and predicting no change gives 0.44. That supports a large change's direction, and not its size. The other quantities are unchecked. Measured with Ti alone, in other stacks: about +0.25 V for 1 nm of its oxide (Maeng et al., Applied Physics Letters 96, 082905, 2010). No measured shift was compared for Yb.", "limits": "There is no silicon channel, gate metal or fixed charge, and the layer was put at the interface by hand. The potentials have no explicit long-range electrostatics. PET-MAD's energies favour large dipoles more than r²SCAN's do, so it probably exaggerates differences between layers. The slab's free faces can set its gap. The melt's height is fixed by an assumed volume for each oxide, which the added thickness mostly repeats.", "note": "This is one small glass. Its step scatters from glass to glass by 0.6 to 1.2 V, depending on the layer, so only the mean of many is a prediction. A state's shares are of its weight inside VASP's PAW spheres, and another division would give other shares.", "zero_of_the_shifts": "The blank only adds HfO₂ to HfO₂, which should shift nothing, yet its vacuum step lies 0.26 ± 0.05 V from that of the stack with no layer, for an unknown cause. So the zero of these shifts is unsure by about that much, and those from the blank were mostly more negative than the measured ones. This layer's mean shift is negative from the blank and positive from the stack with no layer, so the calculation doesn't show which way it moves a threshold.", "threshold_shift_of_all_cells_V": {"mean": -0.137, "standard_error": 0.068, "cells": 126, "mean_from_the_stack_with_no_layer": 0.123}, "r2SCAN": {"vacuum_step_hafnia_less_silica_eV": -0.456, "slab_gap_eV": 3.444, "highest_filled_state_shares": {"O": 0.91, "Si": 0.0, "Hf": 0.08, "Yb": 0.01, "Ti": 0.0}, "lowest_empty_state_shares": {"O": 0.09, "Si": 0.0, "Hf": 0.07, "Yb": 0.02, "Ti": 0.82}, "threshold_shift_V": -0.834, "largest_force_left_eV_per_angstrom": 0.103, "dopants": {"Ti": {"effective_coordination_number": 4.24, "oxygen_bond_angstrom": 1.871, "share_of_its_oxygens_on_Si": 0.12, "share_of_its_oxygens_on_Hf": 0.62}, "Yb": {"effective_coordination_number": 4.67, "oxygen_bond_angstrom": 2.172, "share_of_its_oxygens_on_Si": 0.5, "share_of_its_oxygens_on_Hf": 0.54}}, "Si_O_Si_bridges": 42, "oxygens_on_one_Si": 12, "O_O_bonds": 0}, "structure_from_the_learned_potentials": {"cell_angstrom": [10.5, 10.5, 29.0], "elements": "O Si O Si O O O Si Si Si Si O O O O O O O Si O O O O O O O O Si Si O O O Si Si Si Si O O O O O Si O Si Si O O Si O O O Si Si Si O O Si O O O O O O O O O O Si Si O O Si O O O Hf Hf O O O O Hf Hf O O Hf O O O Hf Hf O Hf O O O O O O Hf Hf Hf O Hf Hf O O O O O O O O O Hf Hf Hf O O O O Hf Hf O O O Hf O O Hf O Hf Hf O Hf O O O O Hf O O O O Yb O O Ti Ti O Yb Yb O O Yb O Yb O O O O O O O Yb", "tags": "000111001000100001110011001000101100001100001110000111111100111110111110122111221122221221111121112222111211111111122221222222111121212122122222111111111111111111111", "positions_angstrom": [[5.39, 8.342, 5.731], [2.246, 3.444, 5.815], [2.34, 6.485, 7.799], [1.688, 5.395, 16.433], [9.098, 5.111, 10.649], [5.497, 6.906, 12.78], [1.194, 2.421, 5.097], [0.856, 8.887, 6.313], [7.707, 4.451, 10.011], [4.861, 2.137, 6.429], [2.404, 6.354, 6.17], [0.125, 1.775, 7.422], [9.25, 9.933, 10.558], [1.341, 10.381, 5.876], [5.27, 7.155, 8.046], [6.27, 3.005, 6.441], [5.158, 4.375, 8.29], [3.196, 3.92, 9.66], [1.913, 1.558, 11.168], [3.638, 5.708, 11.457], [3.773, 2.955, 5.522], [7.704, 4.504, 8.325], [0.127, 6.921, 14.038], [2.104, 3.892, 16.949], [3.962, 6.274, 5.801], [1.108, 8.76, 7.911], [2.244, 8.196, 10.104], [6.443, 4.4, 7.294], [5.823, 9.786, 6.344], [7.312, 9.922, 5.756], [7.847, 2.882, 10.509], [1.628, 7.661, 5.575], [4.527, 7.141, 11.537], [6.715, 1.709, 10.702], [0.986, 2.712, 8.402], [5.941, 8.342, 8.902], [6.418, 5.698, 6.302], [5.719, 9.681, 7.973], [2.651, 0.105, 11.314], [0.95, 8.935, 12.428], [4.353, 1.982, 7.98], [0.433, 1.247, 5.919], [5.031, 0.62, 5.871], [8.786, 10.09, 6.308], [0.679, 8.438, 14.03], [5.106, 8.019, 10.309], [3.448, 8.181, 12.318], [1.553, 7.498, 8.812], [9.752, 8.802, 6.045], [9.444, 0.815, 5.456], [1.853, 4.984, 5.48], [2.764, 4.376, 11.13], [0.071, 5.158, 10.04], [2.304, 9.025, 11.503], [1.097, 3.096, 14.59], [0.512, 1.509, 11.953], [9.598, 5.955, 14.875], [5.293, 2.445, 10.336], [0.121, 3.906, 9.049], [8.699, 10.322, 7.924], [7.012, 0.538, 9.654], [7.496, 8.428, 9.298], [6.588, 5.181, 10.867], [0.35, 6.597, 9.41], [1.632, 1.807, 9.591], [2.088, 3.343, 7.414], [1.152, 4.819, 11.26], [8.182, 9.935, 9.39], [4.504, 3.145, 9.096], [6.86, 0.945, 12.13], [8.363, 6.763, 15.539], [5.295, 6.881, 6.444], [6.27, 0.575, 20.294], [7.759, 0.677, 23.899], [7.431, 9.427, 22.086], [2.054, 5.994, 19.626], [7.075, 1.744, 13.974], [2.152, 1.6, 17.435], [10.2, 0.682, 23.848], [4.902, 9.433, 21.889], [1.267, 4.128, 20.232], [9.129, 10.337, 16.081], [1.069, 4.177, 22.374], [2.508, 4.176, 23.901], [4.95, 7.682, 23.848], [8.905, 5.927, 23.474], [10.471, 2.628, 18.472], [7.759, 4.177, 23.903], [2.182, 2.427, 22.086], [9.316, 2.059, 19.935], [0.464, 2.568, 16.387], [6.075, 1.842, 15.809], [5.482, 2.369, 19.78], [5.248, 9.539, 18.331], [2.509, 0.676, 23.9], [5.238, 2.806, 17.859], [1.616, 6.349, 17.74], [0.069, 5.173, 15.965], [7.431, 2.428, 22.087], [3.654, 5.926, 23.475], [3.654, 9.426, 23.474], [6.319, 4.178, 22.376], [8.993, 4.913, 13.759], [5.235, 5.997, 19.703], [3.943, 9.411, 19.78], [2.181, 9.427, 22.086], [7.597, 2.521, 18.961], [6.202, 7.826, 20.278], [3.636, 7.377, 19.816], [6.006, 6.296, 17.913], [2.247, 9.511, 18.804], [3.66, 4.778, 19.392], [0.85, 0.905, 20.224], [7.347, 10.315, 14.873], [7.298, 9.36, 19.401], [1.068, 0.677, 22.375], [8.905, 2.428, 23.476], [10.2, 4.182, 23.845], [10.154, 2.434, 21.89], [9.863, 9.376, 14.302], [7.76, 7.677, 23.9], [1.069, 7.677, 22.372], [8.904, 9.427, 23.475], [2.509, 7.676, 23.898], [10.153, 9.436, 21.889], [10.153, 5.936, 21.889], [0.025, 9.252, 19.505], [8.914, 0.195, 19.785], [2.682, 5.861, 15.282], [1.971, 2.35, 19.362], [2.181, 5.926, 22.086], [5.818, 9.952, 16.315], [6.319, 7.677, 22.374], [0.982, 7.631, 20.293], [6.318, 0.676, 22.374], [7.457, 4.403, 16.609], [7.432, 5.926, 22.088], [10.2, 7.682, 23.845], [3.677, 1.318, 19.752], [3.654, 2.426, 23.476], [4.904, 2.433, 21.892], [4.949, 4.181, 23.847], [4.95, 0.679, 23.846], [4.903, 5.936, 21.891], [3.896, 2.406, 16.313], [8.774, 1.897, 16.392], [5.64, 5.595, 14.98], [7.182, 2.773, 17.12], [6.702, 6.177, 16.276], [2.002, 8.641, 14.913], [1.97, 9.988, 16.719], [9.522, 0.085, 12.476], [0.466, 0.716, 15.724], [8.992, 1.916, 13.536], [6.822, 5.197, 13.036], [8.866, 8.208, 19.392], [10.436, 3.379, 13.009], [6.142, 4.23, 20.313], [2.672, 2.89, 11.868], [5.522, 8.095, 15.782], [3.975, 0.267, 16.004], [7.585, 9.924, 17.432], [6.152, 3.325, 13.384], [10.381, 9.466, 17.472], [4.102, 7.172, 14.546]]}, "structure_after_r2SCAN": {"cell_angstrom": [10.5, 10.5, 29.0], "elements": "O Si O Si O O O Si Si Si Si O O O O O O O Si O O O O O O O O Si Si O O O Si Si Si Si O O O O O Si O Si Si O O Si O O O Si Si Si O O Si O O O O O O O O O O Si Si O O Si O O O Hf Hf O O O O Hf Hf O O Hf O O O Hf Hf O Hf O O O O O O Hf Hf Hf O Hf Hf O O O O O O O O O Hf Hf Hf O O O O Hf Hf O O O Hf O O Hf O Hf Hf O Hf O O O O Hf O O O O Yb O O Ti Ti O Yb Yb O O Yb O Yb O O O O O O O Yb", "tags": "000111001000100001110011001000101100001100001110000111111100111110111110122111221122221221111121112222111211111111122221222222111121212122122222111111111111111111111", "positions_angstrom": [[5.39, 8.342, 5.731], [2.246, 3.444, 5.815], [2.34, 6.485, 7.799], [1.71, 5.852, 16.442], [9.131, 5.066, 10.682], [5.496, 7.147, 12.731], [1.194, 2.421, 5.097], [0.856, 8.887, 6.313], [7.692, 4.502, 10.022], [4.861, 2.137, 6.429], [2.404, 6.354, 6.17], [0.125, 1.775, 7.422], [9.225, 10.042, 10.584], [1.341, 10.381, 5.876], [5.27, 7.155, 8.046], [6.27, 3.005, 6.441], [5.158, 4.375, 8.29], [3.174, 4.003, 9.627], [1.937, 1.664, 11.187], [3.652, 5.8, 11.432], [3.773, 2.955, 5.522], [7.704, 4.504, 8.325], [0.184, 7.244, 14.053], [2.163, 4.355, 16.942], [3.962, 6.274, 5.801], [1.108, 8.76, 7.911], [2.176, 8.238, 10.119], [6.443, 4.4, 7.294], [5.823, 9.786, 6.344], [7.312, 9.922, 5.756], [7.764, 2.928, 10.482], [1.628, 7.661, 5.575], [4.484, 7.257, 11.516], [6.641, 1.758, 10.698], [0.986, 2.712, 8.402], [5.941, 8.342, 8.902], [6.418, 5.698, 6.302], [5.719, 9.681, 7.973], [2.671, 0.202, 11.295], [0.917, 9.156, 12.416], [4.353, 1.982, 7.98], [0.433, 1.247, 5.919], [5.031, 0.62, 5.871], [8.786, 10.09, 6.308], [0.713, 8.767, 14.054], [5.032, 8.116, 10.263], [3.387, 8.284, 12.295], [1.553, 7.498, 8.812], [9.752, 8.802, 6.045], [9.444, 0.815, 5.456], [1.853, 4.984, 5.48], [2.806, 4.449, 11.12], [0.082, 5.166, 10.023], [2.256, 9.14, 11.479], [1.03, 3.577, 14.514], [0.531, 1.694, 11.96], [9.63, 6.293, 14.868], [5.218, 2.482, 10.337], [0.121, 3.906, 9.049], [8.699, 10.322, 7.924], [6.976, 0.572, 9.673], [7.489, 8.462, 9.326], [6.635, 5.337, 10.862], [0.328, 6.596, 9.366], [1.659, 1.85, 9.595], [2.088, 3.343, 7.414], [1.184, 4.875, 11.232], [8.165, 9.984, 9.407], [4.458, 3.167, 9.082], [6.731, 1.09, 12.167], [8.392, 7.172, 15.435], [5.295, 6.881, 6.444], [6.296, 1.22, 20.226], [7.807, 1.327, 23.825], [7.479, 10.077, 22.011], [2.096, 6.605, 19.603], [7.052, 2.018, 13.928], [2.151, 2.074, 17.358], [10.248, 1.332, 23.774], [4.95, 10.083, 21.815], [1.299, 4.756, 20.165], [9.188, 10.819, 16.064], [1.117, 4.827, 22.3], [2.556, 4.826, 23.827], [4.998, 8.332, 23.773], [8.953, 6.577, 23.4], [10.5, 3.229, 18.372], [7.807, 4.827, 23.829], [2.23, 3.077, 22.012], [9.377, 2.69, 19.866], [0.5, 3.023, 16.331], [6.127, 2.206, 15.791], [5.541, 3.022, 19.71], [5.307, 10.097, 18.297], [2.557, 1.326, 23.826], [5.338, 3.396, 17.769], [1.634, 6.849, 17.714], [0.085, 5.568, 16.008], [7.479, 3.078, 22.013], [3.702, 6.576, 23.401], [3.702, 10.075, 23.4], [6.367, 4.828, 22.302], [9.03, 5.238, 13.756], [5.282, 6.609, 19.658], [4.008, 9.958, 19.75], [2.229, 10.077, 22.012], [7.661, 3.115, 18.888], [6.231, 8.458, 20.222], [3.685, 7.982, 19.776], [6.076, 6.856, 17.874], [2.33, 10.127, 18.79], [3.71, 5.411, 19.33], [0.901, 1.566, 20.158], [7.422, 10.68, 14.87], [7.358, 9.996, 19.39], [1.116, 1.327, 22.301], [8.953, 3.078, 23.402], [10.248, 4.832, 23.77], [10.202, 3.084, 21.816], [9.917, 9.718, 14.348], [7.808, 8.327, 23.826], [1.117, 8.327, 22.298], [8.952, 10.077, 23.401], [2.557, 8.326, 23.824], [10.201, 10.086, 21.815], [10.201, 6.586, 21.815], [0.068, 9.884, 19.497], [8.964, 0.836, 19.742], [2.692, 6.329, 15.284], [2.0, 3.002, 19.241], [2.229, 6.576, 22.012], [5.865, 10.403, 16.321], [6.367, 8.327, 22.3], [1.045, 8.265, 20.235], [6.366, 1.326, 22.3], [7.488, 4.905, 16.501], [7.48, 6.576, 22.014], [10.248, 8.332, 23.771], [3.725, 2.076, 19.61], [3.702, 3.076, 23.402], [4.952, 3.083, 21.818], [4.997, 4.831, 23.773], [4.998, 1.329, 23.772], [4.951, 6.586, 21.817], [3.96, 2.824, 16.331], [8.843, 2.382, 16.316], [5.624, 6.023, 14.965], [7.242, 3.27, 17.047], [6.719, 6.679, 16.222], [2.049, 9.061, 14.892], [2.004, 10.481, 16.688], [9.509, 0.299, 12.48], [0.508, 1.173, 15.64], [8.94, 2.168, 13.424], [6.854, 5.51, 13.073], [8.915, 8.846, 19.419], [10.353, 3.65, 12.936], [6.206, 4.87, 20.249], [2.768, 2.965, 11.851], [5.561, 8.56, 15.723], [4.017, 0.698, 16.0], [7.641, 10.476, 17.42], [6.2, 3.646, 13.368], [10.433, 10.023, 17.474], [4.126, 7.588, 14.523]]}, "run_times": ["melt and quench of 2 cells with the learned potential PET-MAD, 64 runs (165 atoms): 2,220 to 6,643 s each on 4 vCPUs (AMD EPYC, Intel Xeon).", "r²SCAN relaxation in VASP, 127 runs (165 atoms): 1,233 to 15,288 s each on 16 vCPUs (AMD EPYC, Intel Xeon).", "HSE06 single point in VASP, 4 runs (165 atoms): 1,239 to 1,842 s each on 16 vCPUs (AMD EPYC, Intel Xeon)."]}